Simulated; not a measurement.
{"formula": "NaAgF3", "space_group": "P2_1/c", "property": "magnetic ordering temperature, exchange couplings and magnons", "method": {"name": "r²SCAN fit to collinear orders' energies, with a classical Monte Carlo", "program": "The DFT code and UppASD 6.0.2", "known_error": "Our tests had too few crystals with such spins to give its error."}, "notes": ["These values belong to the calculated collinear order, which may well not be the real one, and another order would have others.", "The model leaves out anisotropy, which can hold a collinear order against a small gain.", "The Curie–Weiss temperature is much rougher than an ordering temperature, and can have the wrong sign where couplings compete.", "A coupling's neighbours are the number of such pairs that an atom of its first site has, on average.", "With the same couplings, quantum spins S would have mean-field and Curie–Weiss temperatures (S + 1)/S times as large as these classical ones.", "An element's sites are numbered as they come in the structure.", "The remaining notes are on the crystal's structure and ground state.", "r²SCAN can choose the wrong magnetic order, or give one to a crystal that really has none."], "caution": "Some of these results are doubtful; see the notes after them.", "structure": {"cell": {"a": 5.671, "b": 5.854, "c": 9.851, "beta": 121.17}, "sites": [["Na", "4e", 0.2052, 0.057, 0.7203], ["Ag", "2a", 0, 0, 0], ["Ag", "2d", 0.5, 0, 0.5], ["F", "4e", 0.1674, 0.6795, 0.3892], ["F", "4e", 0.1442, 0.1859, 0.463], ["F", "4e", 0.4342, 0.1033, 0.2829]], "relaxed_in": "r²SCAN", "starting_structure": "a guess, made by putting other elements into another crystal's structure, and relaxing or resizing it with learned potentials"}, "values": {"neel_temperature_K": 37, "mean_field_temperature_K": 297, "curie_weiss_temperature_K": -328, "model_keeps_the_order": false, "magnon_bandwidth_meV": null, "mean_spins_with_what_they_induce_μB": {"Ag1": 1.0, "Ag2": 1.0}, "chief_couplings": [{"pair": "Ag1–Ag2", "distance_Å": 4.08, "neighbours": 2, "spins": "opposed", "J_meV": -36.8}, {"pair": "Ag1–Ag2", "distance_Å": 4.08, "neighbours": 2, "spins": "parallel", "J_meV": 0.21}, {"pair": "Ag1–Ag2", "distance_Å": 4.22, "neighbours": 2, "spins": "half opposed", "J_meV": 0.15}, {"pair": "Ag1–Ag2", "distance_Å": 6.84, "neighbours": 2, "spins": "half opposed", "J_meV": 0.22}, {"pair": "Ag1–Ag2", "distance_Å": 7.22, "neighbours": 2, "spins": "half opposed", "J_meV": 0.3}, {"pair": "Ag1–Ag1", "distance_Å": 5.67, "neighbours": 2, "spins": "opposed", "J_meV": -2.4}, {"pair": "Ag1–Ag1", "distance_Å": 5.73, "neighbours": 4, "spins": "half opposed", "J_meV": -0.13}, {"pair": "Ag1–Ag1", "distance_Å": 5.85, "neighbours": 2, "spins": "opposed", "J_meV": -3.3}, {"pair": "Ag1–Ag1", "distance_Å": 6.01, "neighbours": 4, "spins": "half opposed", "J_meV": -0.2}, {"pair": "Ag1–Ag1", "distance_Å": 8.15, "neighbours": 2, "spins": "parallel", "J_meV": -2.7}, {"pair": "Ag2–Ag2", "distance_Å": 5.67, "neighbours": 2, "spins": "opposed", "J_meV": -0.7}, {"pair": "Ag2–Ag2", "distance_Å": 5.73, "neighbours": 4, "spins": "half opposed", "J_meV": 0.26}, {"pair": "Ag2–Ag2", "distance_Å": 5.85, "neighbours": 2, "spins": "opposed", "J_meV": -1.4}, {"pair": "Ag2–Ag2", "distance_Å": 6.01, "neighbours": 4, "spins": "half opposed", "J_meV": 0.33}, {"pair": "Ag2–Ag2", "distance_Å": 8.15, "neighbours": 2, "spins": "parallel", "J_meV": -2.9}]}, "ground_state": {"method": "r²SCAN", "program": "dft", "energy_above_hull_meV_per_atom": 3, "magnetic_order": "antiferromagnetic"}, "notes_on_the_results": {"notes": ["Those differ slightly, which adds to the error of any difference between the runs, and can by itself fail a check.", "The couplings are from the energies of collinear orders, with the relaxed crystal held. 25 runs were made, in cells of up to 40 atoms, of which 1 is left out, for moments that changed their sizes or directions. The k-meshes have 36 to 75 points.", "They are fitted to E = −Σ J e·e over pairs of unit vectors, so a positive J favours parallel spins. There are 15 couplings, out to 8.2 Å, which take in those of longer bonds. The fit has no separate term for 4 bonds within that reach, the shortest at 7.22 Å, so their couplings are either missing or taken in by others. The fit misses the energies by 0.04 meV per spin, where those energies span 82 meV per spin. Divalent silver is like divalent copper, for which KCuF₃ came out over four times too warm, and it has hardly been tested here.", "All of one atom's couplings add up to: Ag1 +80.1, Ag2 +72.4 meV. In such a sum each counts as positive where it favours this order. In the model, parallel spins lie 81 meV per spin above this order, with the structure held.", "Cooled in UppASD, the model ends in a spiral or canted state, 0.22 meV per spin below this order. That gain is 0.6% of the cooled state's energy. In that state the Ag1–Ag1 pairs at 5.85 Å that are opposed in this order have a mean cosine of −0.77, and the Ag2–Ag2 pairs at 8.15 Å that are parallel in this order have a mean cosine of +0.20.", "In a classical Monte Carlo (UppASD) the cooled state orders at 37 K, against 297 K in mean field. That state isn't the collinear order that was calculated, but is nearly level with it and has no net moment either, so its temperatures are taken for the crystal's. In one direction its order has next to no stiffness, since its layers or chains are hardly coupled or since couplings cancel, and a lone layer or chain of such spins never quite orders. So the Monte Carlo's figure is only an estimate: the temperature at which the order spreads across the finite sample that was simulated, or across one of its layers. Whether and where the real crystal orders would depend on its anisotropy and on quantum fluctuations, which are left out.", "The remaining notes are on the crystal's structure and ground state.", "Without a U, the gap in r²SCAN of a compound with moments on an open d shell can be several times too narrow."]}, "run_times": {"this_property": ["r²SCAN single point, 23 runs (spin-polarised): from 9 s to 60 s (both of those: 40 atoms, 36 k-points) on 16 vCPUs, summing to 11 min.", "r²SCAN single point, 3 runs (spin-polarised): from 95 s to 6.3 min (both of those: 40 atoms, 36 k-points) on 16 vCPUs, summing to 11 min.", "UppASD, classical Heisenberg Monte Carlo temperature scan with the model's ground state (8 spins and 96 couplings per cell, supercells of some thousands of spins): 3.6 min on 16 vCPUs (AMD EPYC).", "Together these used 6.9 vCPU-hours."]}}